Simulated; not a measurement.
{"material": "amorphous In₇₆Si₂₄ oxide", "nominal_atomic_percent": {"In": 29.01, "O": 61.83, "Si": 9.16}, "how_its_cells_were_made": "The learned potential PET-MAD-S 1.6 cooled 6 melts of about 99 atoms (starting temperature 3400 to 4100 K) at 75 to 90 K/ps, with its pressure corrected to DFT's, to 45% of their starting temperature, and then to 300 K in a few ps. VASP, in r²SCAN+rVV10 without spin, then relaxed each glass's atoms and volume at 0 K. Springs kept the hot anions from pairing. So fast a quench leaves more disorder than a real glass has, and the composition may really crystallise or unmix.", "cell": "Number 1 of 6. One cell's values scatter about the glass's.", "atoms_in_the_cell": {"In": 28, "O": 60, "Si": 9}, "structure": {"method": "A learned potential's quench, last relaxed in r²SCAN+rVV10 by our DFT code.", "cubic_cell_side_angstrom": 10.808, "positions_angstrom": {"In": [[8.27, 2.59, 1.34], [1.87, 1.78, 0.53], [7.54, 4.62, 3.85], [4.62, 5.47, 0.14], [3.88, 7.01, 8.23], [0.01, 7.66, 2.81], [4.28, 9.73, 6.23], [3.65, 7.27, 3.34], [7.83, 0.9, 8.98], [9.35, 2.57, 6.24], [4.3, 4.3, 6.12], [7.85, 6.25, 0.61], [10.28, 0.33, 3.23], [5.28, 2.04, 0.98], [10.13, 7.14, 8.88], [7.57, 8.0, 3.67], [1.59, 2.11, 4.99], [3.13, 4.13, 3.1], [10.02, 9.88, 6.4], [1.87, 6.62, 5.82], [5.12, 9.82, 1.78], [2.25, 1.31, 7.9], [5.68, 2.02, 4.22], [1.29, 4.36, 8.33], [7.14, 8.0, 8.77], [9.24, 6.28, 6.11], [8.49, 10.03, 0.88], [2.5, 8.34, 10.73]], "O": [[0.27, 6.13, 7.13], [9.45, 7.28, 4.26], [0.48, 10.77, 8.0], [0.28, 5.52, 9.84], [3.04, 6.33, 9.95], [3.9, 10.78, 8.11], [0.67, 8.61, 9.52], [1.33, 7.09, 1.09], [8.78, 2.86, 8.3], [6.03, 3.87, 5.05], [6.44, 3.99, 8.29], [4.01, 2.93, 7.7], [7.29, 1.22, 0.16], [6.05, 8.43, 6.99], [9.1, 8.21, 7.36], [3.31, 9.34, 4.29], [10.17, 9.42, 2.03], [8.6, 7.9, 10.25], [2.46, 0.31, 5.91], [0.15, 2.05, 1.72], [1.5, 10.71, 10.53], [5.83, 1.46, 8.79], [1.05, 3.66, 3.71], [9.84, 6.26, 1.31], [9.35, 3.87, 2.59], [9.06, 4.36, 5.33], [8.19, 9.78, 4.86], [3.0, 8.15, 6.76], [0.95, 4.46, 1.32], [8.55, 0.78, 2.34], [5.81, 0.19, 5.6], [4.12, 5.6, 2.07], [7.2, 6.2, 2.56], [6.48, 9.92, 9.3], [4.5, 0.2, 0.03], [5.4, 7.83, 4.54], [6.52, 3.22, 2.35], [8.51, 5.64, 8.25], [6.99, 8.94, 1.84], [3.44, 5.55, 4.68], [7.73, 1.69, 5.0], [10.43, 1.08, 5.24], [0.64, 9.29, 5.0], [5.22, 6.09, 6.9], [3.58, 2.74, 4.68], [3.33, 2.66, 1.61], [2.77, 5.33, 7.31], [0.91, 2.83, 6.87], [1.59, 0.44, 3.47], [7.3, 6.52, 5.41], [1.6, 6.98, 3.82], [4.85, 3.47, 10.24], [8.29, 0.26, 7.05], [4.22, 8.77, 9.55], [6.19, 6.53, 10.09], [3.69, 8.45, 1.63], [5.24, 0.78, 2.67], [9.57, 10.63, 9.95], [8.08, 4.22, 10.5], [1.73, 2.62, 9.46]], "Si": [[7.97, 4.22, 8.85], [0.3, 10.21, 9.53], [1.97, 10.15, 4.63], [4.86, 10.33, 9.38], [0.1, 3.54, 2.4], [7.44, 0.21, 5.6], [5.26, 2.95, 8.73], [0.43, 5.84, 0.62], [5.94, 7.17, 5.94]]}}, "density": {"method": "The volume that VASP's r²SCAN+rVV10 gave after the learned potential's quench.", "known_error": "It was 4% from the measured density (root mean square) in 45 oxide glasses and dense films.", "g_per_cm3": 5.82}, "thermal_conductivity": {"method": "Calculated by the harmonic theory of Allen and Feldman, in r²SCAN+rVV10 without spin, by our plane-wave PAW DFT code. That relaxed the cell's atoms again at its volume, to 0.003 eV/Å, and found its force constants by perturbation theory, at 500 eV and Γ. They were interpolated to 4×4×4 wavevectors, with the long-ranged forces of the Born charges. A mode's diffusivity sums its couplings to the others by the heat flux, and we gave that sum's delta function a Gaussian's standard deviation of 1.1 meV, which is four spacings of the lower half of the modes. The modes have Bose–Einstein statistics, and the structure is frozen at every temperature. Anharmonicity, the long free paths of sound waves, any electrons' heat and a film's interfaces are left out.", "known_error": "It usually reads low, and it failed its check on films. For about 55 bulk oxide glasses at room temperature, it gave a median 0.8 of the measured value, and 0.65 to 1.1 for eight in ten. About a quarter of those were measured as diffusivities, which we multiplied by our own heat capacities. For 19 oxide and nitride films the median was 0.8 too, but that range was 0.5 to 1.6, and it predicted the changes between one laboratory's films no better than assuming none. In–Zn and In–Ga–Zn oxides read 0.45 to 0.75, and no oxide of Hf or Zr could be checked. Other temperatures are nearly unchecked, and the cold values can be much lower still, as Si₃N₄'s was at 100 K.", "cautions": ["Some of these results are doubtful; see the notes after them."], "at_300_k_w_per_m_k": 0.664, "along_x_y_and_z_at_300_k_w_per_m_k": [0.63, 0.695, 0.666], "by_temperature_w_per_m_k": {"100 K": 0.406, "150 K": 0.513, "200 K": 0.583, "250 K": 0.63, "300 K": 0.664, "400 K": 0.706, "500 K": 0.729, "600 K": 0.744}, "notes_on_the_results": {"cautions": ["In this cell, some interpolated modes away from Γ are imaginary, and are left out."]}}, "dielectric_response": {"method": "Perturbation theory in r²SCAN+rVV10 by our DFT code, on a shifted 2×2×2 mesh, with the ions' part from the harmonic modes at Γ. One soft mode can dominate that part in a cell.", "known_error": "These weren't themselves checked against measurements. In 356 oxide cells both constants were a median 2% above those of a method in VASP, whose static constant erred by about 25% against measured oxides. That one was 1.6 to 1.8 times too high for five of nine films with much La or Zr, and only 0.4 to 0.6 of the four highest measured constants, those of Nb₂O₅, SrTa₂O₆, LaLuO₃ and a bismuth borate.", "electronic_dielectric_constant": 3.82, "static_dielectric_constant": 16.7, "mean_born_charges_e": {"In": 3.25, "O": -2.0, "Si": 3.23}}, "run_times": ["r²SCAN+rVV10 relaxation, perturbation theory with a field and Allen–Feldman sums in our DFT code (97 atoms): 507 s on 16 vCPUs (AMD EPYC)."]}